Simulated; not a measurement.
{"material": "Bi₂Te₂S on PtSeS", "family": "stacked monolayers of unlike semiconductors", "design": {"first": "PtSeS", "second": "Bi2Te2S"}, "what": "The band offsets of one monolayer on another. The barrier for an electron is the second sheet's conduction edge less the first's, and for a hole the first's valence edge less the second's. Where a sheet's two faces are of different elements, the one named last faces the other sheet. A polar sheet's free structure may be given either way up. No sheet's stability was tested. Structures are Cartesian, in Å.", "method": "The programs are VASP 6.6.1 (our patched build r9) and our DFT code, both without spin polarisation. Each free sheet is relaxed in r²SCAN+rVV10 in VASP, within its structure type, after a rough relaxation in PBEsol. Its band edges against the vacuum are from HSE06 in VASP, plus a shift by spin–orbit coupling. Its r²SCAN edges, which are given for comparison, are also VASP's, without the coupling. For PtSeS, the spin–orbit shift is from r²SCAN in VASP. The rise in the vacuum level across PtSeS is from HSE06 in VASP, without the coupling. For Bi₂Te₂S, the spin–orbit shift is the difference between HSE06's bands with and without the coupling, in our DFT code. That sheet's bands are then interpolated onto a finer k-mesh, with the help of r²SCAN's bands with the coupling, also from our DFT code. A slightly strained common cell gives the spacing, the binding and the dipole that joining makes, which is added to the offsets. The stack is relaxed in r²SCAN+rVV10 in VASP, with no dipole correction. Its binding and dipole are from single points in r²SCAN+rVV10 in our DFT code, with a dipole correction and without spin–orbit coupling. The common cell stands for a twisted or incommensurate stack, on which the spacing and binding depend. The sheets' mixing of states and screening of each other are left out, as are excitons, and an alloy is one ordered cell. The check against measurements used only VASP, with spin–orbit shifts from r²SCAN, so the steps in our DFT code are untested against measurement.", "check_against_measurements": {"summary": "No barrier for electrons was scored against a measurement in this family. Five between dichalcogenides of Mo, W or Pt were missed by 0.07 eV on average (Baranowski 2017, Li 2021, Catanzaro 2023, Zhao 2024, Zhang 2025). The one that was found for another sheet, from MoS₂ into BN, is converted from two measurements for holes that disagree (Xing 2020, Huberich 2026), and the calculation is 1.3 eV under their mean. The barrier for holes failed its check, mostly through doubtful measurements that it missed by up to 2.8 eV, as from WSe₂ into SnS₂ (Zribi 2019). It was 0.4 to 0.5 eV too small into BN from three dichalcogenides (Ulstrup 2019, Sushko 2020, Magorrian 2022), and 0.4 too large from MoSe₂ into PbI₂ (Xiao 2020). From WS₂ into GaS it is 0.97 eV, against 0.58 for stoichiometric GaS and 0.92 for a sulphur-poor film (Lu 2021). The least change below is a guess from those misses. No binding energy was checked.", "properties": {"barrier for electrons": {"bar": "unchecked", "least_change_taken_as_resolved": "0.6 eV"}}, "failed": {"barrier for holes": "an error in a change of 1.12 eV, against a bar of 0.35 and 1.07 for predicting no change, mostly through three doubtful measurements among nine"}}, "caution": "Some of these results are doubtful; see the notes after them.", "first": {"name": "PtSeS", "formula": "PtSeS", "structure_type": "octahedra, like CdI₂", "edges_against_the_facing_vacuum_eV": {"r2SCAN": {"valence": -6.623, "conduction": -4.838}, "HSE06": {"valence": -6.923, "conduction": -4.655}, "HSE06_with_spin_orbit_shift": {"valence": -6.786, "conduction": -4.675}}, "edges_in_this_cell's_zone": ["Γ", "0.45 Å⁻¹ from Γ"], "gap_eV": 2.111, "least_direct_gap_eV": 2.29, "vacuum_rise_from_far_to_facing_side_eV": 0.744, "before_relaxing": {"symbols": ["S", "Pt", "Se"], "cell": [[3.4463, 0.0, 0.0], [-1.72315, 2.984583, 0.0], [0.0, 0.0, 16.970596]], "positions": [[-0.0, 1.989722, 7.0], [0.0, 0.0, 8.359818], [1.72315, 0.994861, 9.970596]]}, "relaxed": {"symbols": ["S", "Pt", "Se"], "cell": [[3.606292, 0.0, 0.0], [-1.803146, 3.12314, 0.0], [0.0, 0.0, 16.576884]], "positions": [[-0.0, 2.082093, 7.0], [-0.0, 0.0, 8.224162], [1.803146, 1.041047, 9.576884]]}}, "second": {"name": "Bi2Te2S", "formula": "Bi2Te2S", "structure_type": "five planes, like Bi₂Te₃", "edges_against_the_facing_vacuum_eV": {"r2SCAN": {"valence": -5.664, "conduction": -4.424}, "HSE06": {"valence": -5.842, "conduction": -4.404}, "HSE06_with_spin_orbit_shift": {"valence": -5.607, "conduction": -5.032}}, "edges_in_this_cell's_zone": ["0.12 Å⁻¹ from Γ", "Γ"], "gap_eV": 0.576, "least_direct_gap_eV": 0.724, "vacuum_rise_from_far_to_facing_side_eV": 0.0, "before_relaxing": {"symbols": ["Te", "Bi", "S", "Bi", "Te"], "cell": [[4.5, 0.0, 0.0], [-2.25, 3.897114, 0.0], [0.0, 0.0, 18.231097]], "positions": [[0.0, 0.0, 7.0], [0.0, 2.598076, 8.5], [2.25, 1.299038, 9.115549], [0.0, 0.0, 9.731097], [0.0, 2.598076, 11.231097]]}, "relaxed": {"symbols": ["Te", "Bi", "S", "Bi", "Te"], "cell": [[4.242655, 0.0, 0.0], [-2.121328, 3.674247, 0.0], [0.0, 0.0, 21.050007]], "positions": [[0.0, 0.0, 7.0], [0.0, 2.449498, 8.779352], [2.121328, 1.224749, 10.525004], [-0.0, 0.0, 12.270655], [0.0, 2.449498, 14.050007]]}}, "alignment": "type I, with both carriers lowest in Bi₂Te₂S", "barriers_from_first_into_second_eV": {"electron": -0.554, "hole": -0.981}, "stack": {"principal_strains": [[0.0095, 0.0095], [-0.0092, -0.0092]], "spacing_A": 3.453, "rigid_binding_meV_per_A2": 14.66, "rise_of_second_sheet_by_the_dipole_eV": -0.198, "before_relaxing": {"symbols": ["S", "Pt", "Se", "S", "Pt", "Se", "S", "Pt", "Se", "S", "Pt", "Se", "Te", "Bi", "S", "Bi", "Te", "Te", "Bi", "S", "Bi", "Te", "Te", "Bi", "S", "Bi", "Te"], "cell": [[7.280856, 0.0, 0.0], [-3.640428, 6.305406, 0.0], [0.0, 0.0, 27.118891]], "positions": [[-0.0, 2.101802, 9.576884], [0.0, 0.0, 8.352722], [1.820214, 1.050901, 7.0], [-1.820214, 5.254505, 9.576884], [-1.820214, 3.152703, 8.352722], [-0.0, 4.203604, 7.0], [3.640428, 2.101802, 9.576884], [3.640428, 0.0, 8.352722], [5.460642, 1.050901, 7.0], [1.820214, 5.254505, 9.576884], [1.820214, 3.152703, 8.352722], [3.640428, 4.203604, 7.0], [3.950428, 2.271802, 20.118891], [2.736952, 0.17, 18.339539], [1.523475, 2.271802, 16.593887], [3.950428, 2.271802, 14.848236], [2.736952, 0.17, 13.068884], [0.31, 4.373604, 20.118891], [-0.903476, 2.271802, 18.339539], [-2.116953, 4.373604, 16.593887], [0.31, 4.373604, 14.848236], [-0.903476, 2.271802, 13.068884], [0.31, 0.17, 20.118891], [2.736952, 4.373604, 18.339539], [5.163903, 0.17, 16.593887], [0.31, 0.17, 14.848236], [2.736952, 4.373604, 13.068884]]}, "relaxed": {"symbols": ["S", "Pt", "Se", "S", "Pt", "Se", "S", "Pt", "Se", "S", "Pt", "Se", "Te", "Bi", "S", "Bi", "Te", "Te", "Bi", "S", "Bi", "Te", "Te", "Bi", "S", "Bi", "Te"], "cell": [[7.280856, 0.0, 0.0], [-3.640428, 6.305406, 0.0], [0.0, 0.0, 27.104354]], "positions": [[0.014105, 2.098061, 9.52687], [-0.000126, -0.001743, 8.331422], [1.815538, 1.054955, 7.0], [-1.823871, 5.246301, 9.540253], [-1.817047, 3.149847, 8.333124], [0.001323, 4.205638, 7.00162], [3.643547, 2.103507, 9.545174], [3.636062, 0.001651, 8.333641], [5.457928, 1.046576, 7.00108], [1.810157, 5.262472, 9.536234], [1.823948, 3.155456, 8.331153], [3.648043, 4.202453, 7.000188], [3.949801, 2.271133, 20.104354], [2.737414, 0.170607, 18.307408], [1.510615, 2.271645, 16.552274], [3.94902, 2.271526, 14.792184], [2.743755, 0.181184, 12.984055], [0.309035, 4.373683, 20.102223], [-0.903052, 2.271349, 18.30663], [-2.116432, 4.384382, 16.552806], [0.309435, 4.376458, 14.787859], [-0.922321, 2.27453, 12.998497], [0.309801, 0.170212, 20.101271], [2.736131, 4.373527, 18.30737], [5.172246, 0.16072, 16.553442], [0.312005, 0.167622, 14.790972], [2.747216, 4.360306, 12.987793]]}}, "notes_on_the_results": {"warnings": ["One barrier is too near zero for this method to settle the type of alignment."]}, "run_times": ["HSE06 bands of a free sheet in our DFT code, on 12×12 k-points (5 atoms): 15 s on 16 vCPUs (AMD EPYC).", "HSE06 bands of a free sheet with spin–orbit coupling in our DFT code, on 12×12 k-points (5 atoms): 1,096 s on 16 vCPUs (Intel Xeon).", "r²SCAN bands of a free sheet with spin–orbit coupling in our DFT code, on 24×24 k-points (5 atoms): 25 s on 16 vCPUs (Intel Xeon).", "single point in r²SCAN+rVV10, in our DFT code, 3 runs (12 to 27 atoms): 12 to 20 s each on 8 vCPUs (AMD EPYC)."]}